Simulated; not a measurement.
{"formula": "Bi2S3", "space_group": "Pnma", "property": "the optical frequencies, with the atoms that move in each", "method": {"name": "lattice dynamics at Γ, starting from the crystal as relaxed in optB86b-vdW", "program": "VASP 6.6.1", "run_in": "optB86b-vdW", "as_run": ["VASP calculated the vibrations at Γ from displacements in optB86b-vdW, for the relaxed crystal."], "in_general": "The harmonic frequencies at the zone centre of the primitive cell are calculated in the ground state's own method and magnetic order, for a metal or an insulator. They leave out the longitudinal shift, anharmonicity and the rest of the zone, so they can't show that a crystal is stable. Against 15 or more crystals' measurements, r²SCAN's and HSE06's highest frequency was typically 2 or 3% off, more if soft. Our DFT code gives the force constants, or VASP the forces on displaced atoms, from which our own scripts take them. The scripts impose the crystal's symmetry and the acoustic sum rule, and find the modes."}, "notes": ["VASP calculated the vibrations at Γ from displacements in optB86b-vdW, for the relaxed crystal."], "values": {"lowest_optical_vibration_at_Γ_in_cm⁻¹": 22, "highest_vibration_at_Γ_without_the_longitudinal_shift_in_cm⁻¹": 287}, "structure": {"cell": {"a": 11.274, "b": 3.998, "c": 11.052}, "sites": [["Bi", "4c", 0.0078, 0.25, 0.1743], ["Bi", "4c", 0.336, 0.25, 0.9672], ["S", "4c", 0.0503, 0.25, 0.6296], ["S", "4c", 0.2169, 0.25, 0.3047], ["S", "4c", 0.3776, 0.25, 0.5571]], "relaxed_in": "optB86b-vdW", "starting_structure": "a measured one from the Crystallography Open Database"}, "notes_on_the_results": {"notes": ["Optical vibrations at Γ in cm⁻¹, each with the element that has the largest share of its kinetic energy: 22 (86% Bi), 28 (92% Bi), 33 (93% Bi), 34 (97% Bi), 38 (97% Bi), 40 (96% Bi), 44 (92% Bi), 47 (95% Bi), 48 (94% Bi), 52 (95% Bi), 52 (96% Bi), 54 (94% Bi), 59 (81% Bi), 60 (88% Bi), 71 (92% Bi), 78 (84% Bi), 80 (82% Bi), 83 (91% Bi), 85 (91% Bi), 97 (92% Bi), 104 (90% Bi), 109 (81% S), 115 (74% S), 123 (86% S), 136 (89% S), 167 (98% S), 176 (98% S), 177 (97% S), 179 (81% S), 180 (94% S), 183 (90% S), 187 (94% S), 188 (96% S), 192 (96% S), 196 (95% S), 198 (96% S), 200 (95% S), 208 (99% S), 208 (90% S), 209 (96% S), 209 (99% S), 210 (97% S), 220 (99% S), 222 (99% S), 229 (97% S), 232 (96% S), 235 (94% S), 235 (93% S), 247 (96% S), 250 (96% S), 258 (92% S), 258 (95% S), 265 (89% S), 267 (96% S), 272 (94% S), 275 (94% S), 287 (92% S). In a polar crystal these are the transverse frequencies.", "Each element's frequency in cm⁻¹, if one of its atoms moved in every primitive cell, all in step, with the other atoms held, as a root mean square over sites and directions: Bi 83 and S 207. That leaves out the forces between an atom and its own copies, the nearest 4.0 Å away, so an atom that moved alone could be far faster. The root mean square of all the frequencies at Γ, with the three acoustic ones as zero, is 169 cm⁻¹."]}, "run_times": {"this_calculation": ["VASP, optB86b-vdW forces in one displaced cell for Γ phonons, 40 runs (20 atoms): from 4.5 min (60 k-points) to 32 min (216 k-points) on 16 vCPUs, summing to 9.2 h."]}}